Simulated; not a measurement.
{"series": "Mo(CH3C(O)CHC(CH2)O)*, on the clean faces of conductors", "what_changes": "the face", "about": "These values are gathered from the members' own records, and the series may have further members that aren't given here. A pair of members is compared in the methods that have both. The methods disagree on it if two put it in opposite orders, each by more than any stated margin, and it's otherwise too close to tell if one is within that margin. Signs are counted likewise. A percentage is null where the mean size is within the margin. Agreement between methods doesn't show that they're right.", "quantities": [{"quantity": "the energy of Mo(solid) + 5 CH4(g) + 2 H2O(g) → Mo(CH3C(O)CHC(CH2)O)* + 9 H2(g), in eV", "methods_and_checks": ["Plane-wave PAW DFT. rev-vdW-DF2 made the structures and vibrations, from starts that learned potentials proposed, and r²SCAN+rVV10, optB88-vdW and RPBE are single points on those structures. optB88-vdW is close kin to rev-vdW-DF2, so their agreement shows little, and RPBE has no dispersion, so it binds large fragments too weakly. A star marks what is adsorbed. Each fragment is alone in its cell on a clean face, where a film that grows is crowded and rough. Energies are electronic, with no zero-point energy unless they say so. Against 9 binding energies of H, O and small molecules on Ru, Rh and Ir, derived from measurements, the mean absolute error was 0.33 eV (29% of the mean size) in rev-vdW-DF2, 0.49 (43%) in r²SCAN+rVV10, 0.33 (29%) in optB88-vdW and 0.29 (25%) in RPBE. In rev-vdW-DF2, all of them were too strong. RPBE's error is mostly that of NH₃ and two alkanes, which it binds too weakly or not at all. In rev-vdW-DF2, 7 differences between them of over 0.2 eV (0.61 on average) were 25% off, and 100% had the right sign. So rev-vdW-DF2 missed our pass mark (0.2 eV and 25%, with differences under 50% off and 85% right in sign). Trends between faces are barely tested. No measured case had a halogen, a precursor or a large ligand, or was on Mo or a compound. In all 26 whole reactions that were checked against tabulated enthalpies (of metal halides, carbonyls and RuO₄), all four methods put the way from the gaseous precursor to the film too far uphill, by a mean 1.6 to 1.9 eV a molecule (47% to 57% of the mean size). Their spread doesn't show this error, and how it's shared among the steps is unknown."], "members": [{"member": "Mo(111)", "rev-vdW-DF2": 2.53, "r²SCAN+rVV10": 2.89, "optB88-vdW": 2.44, "RPBE": 5.13}, {"member": "Mo(321)", "rev-vdW-DF2": 2.52, "r²SCAN+rVV10": 2.86, "optB88-vdW": 2.55, "RPBE": 5.22}], "agreement": {"margin": 0.05, "all methods but RPBE": {"on_each_member's_sign": {"agree": 2, "disagree": 0}, "on_each_pair's_order": {"agree": 0, "disagree": 0, "too_close_to_tell": 1}}, "all methods": {"on_each_member's_sign": {"agree": 2, "disagree": 0}, "on_each_pair's_order": {"agree": 0, "disagree": 0, "too_close_to_tell": 1}}, "r²SCAN+rVV10 against rev-vdW-DF2": {"on_each_member's_sign": {"agree": 2, "disagree": 0}, "on_each_pair's_order": {"agree": 0, "disagree": 0, "too_close_to_tell": 1}, "mean_difference": 0.35, "mean_absolute_difference_as_percent_of_the_mean_size": 13.9, "mean_absolute_difference_in_changes_between_members_as_percent_of_their_mean_size": null}, "optB88-vdW against rev-vdW-DF2": {"on_each_member's_sign": {"agree": 2, "disagree": 0}, "on_each_pair's_order": {"agree": 0, "disagree": 0, "too_close_to_tell": 1}, "mean_difference": -0.03, "mean_absolute_difference_as_percent_of_the_mean_size": 2.4, "mean_absolute_difference_in_changes_between_members_as_percent_of_their_mean_size": null}, "RPBE against rev-vdW-DF2": {"on_each_member's_sign": {"agree": 2, "disagree": 0}, "on_each_pair's_order": {"agree": 0, "disagree": 0, "too_close_to_tell": 1}, "mean_difference": 2.65, "mean_absolute_difference_as_percent_of_the_mean_size": 105.0, "mean_absolute_difference_in_changes_between_members_as_percent_of_their_mean_size": null}}}]}